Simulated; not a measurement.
{"formula": "C22H12N4", "space_group": "P-1", "property": "point defect", "of": {"defect": "C vacancy", "site": ["C", "2i", 0.0379, 0.715, 0.5348]}, "method": {"name": "DD-RSH-CAM supercell at one k-point, with the atoms held where r²SCAN+rVV10 left them after a search in PBEsol, and corrected for its size", "program": "VASP 6.6.1, with our DFT code for the band gap and the permittivities, and pydefect 0.10.1 for the correction"}, "notes": ["Only the nearest neighbours are listed, so longer bonds may be left out."], "caution": "Some of these results are doubtful; see the notes after them.", "values": {"host_band_gap_eV": 1.94, "stable_charges": [0], "further_charges_may_be_stable": true, "transition_levels": []}, "structure": {"cell": {"a": 7.247, "b": 7.76, "c": 8.064, "alpha": 84.72, "beta": 79.99, "gamma": 61.5}, "sites": [["C", "2i", 0.0041, 0.446, 0.4311], ["C", "2i", 0.0379, 0.715, 0.5348], ["C", "2i", 0.0518, 0.5041, 0.2647], ["C", "2i", 0.085, 0.7674, 0.372], ["C", "2i", 0.0907, 0.6618, 0.2362], ["C", "2i", 0.3049, 0.9452, 0.9512], ["C", "2i", 0.386, 0.8386, 0.7994], ["C", "2i", 0.3908, 0.6535, 0.8077], ["C", "2i", 0.4392, 0.1051, 0.6504], ["C", "2i", 0.4461, 0.9171, 0.6507], ["C", "2i", 0.4893, 0.1855, 0.505], ["H", "2i", 0.0312, 0.7954, 0.6406], ["H", "2i", 0.0577, 0.4215, 0.1607], ["H", "2i", 0.1208, 0.8886, 0.3461], ["H", "2i", 0.1281, 0.7045, 0.1084], ["H", "2i", 0.3935, 0.1835, 0.7671], ["H", "2i", 0.4832, 0.3277, 0.5062], ["N", "2i", 0.2327, 0.0353, 0.0741], ["N", "2i", 0.3911, 0.5035, 0.8181]], "relaxed_in": "r²SCAN+rVV10", "starting_structure": "a measured one from the Crystallography Open Database"}, "ground_state": {"method": "r²SCAN+rVV10", "program": "our DFT code", "energy_above_hull_meV_per_atom": 319, "magnetic_order": "none"}, "notes_on_the_results": {"notes": ["Charges from +2 to −2 were calculated, in a supercell of 114 atoms whose images lie 10.7 Å apart. There, at one mean-value k-point, away from Γ, VASP relaxed nine defect structures with PBEsol, and then, with r²SCAN+rVV10, the best at each charge that the defect held. A relaxation stops, often at its first step in the second functional, once it is predicted to gain under 4 meV more in the first or 8 meV in the second, and that gain is counted. One that runs out of steps may have up to 50 meV left. The size correction (after Kumagai and Oba) uses a static permittivity of 3.1 to 6.1 by axis. Of three sites it is on the one that is lowest at a charge of 0, by 0.02 and 1.51 eV in PBEsol. Its other charges were started only there, and on another site its levels may differ. Of the eleven sites that C has, only three were calculated.", "VASP then ran DD-RSH-CAM on two of the defect's structures and on the perfect cell, with the atoms held. Those are the states that were stable in r²SCAN or might become so, and the hybrid hasn't tested any other charge. The valence-band top is the perfect cell's highest level, moved by r²SCAN's step from its k-point to the true top, and the gap of 1.9 eV is DD-RSH-CAM's by our DFT code. DD-RSH-CAM's share of exact exchange falls from 100% at short range to 26% at long range, which is the inverse of the crystal's electronic permittivity, and is half way between at 0.4 Å.", "A charge of +1 isn't counted, since its last carriers may belong to the host, and stay near the defect only in so small a cell. But it may be a real state of the defect.", "As the Fermi level rises through the gap, the defect's charge seems to go from +1 to 0. (+1/0) isn't settled, and came out 0.07 eV above the valence-band top and 1.87 eV below the conduction-band bottom. No negative state was found to be stable in the gap.", "Counting from the valence-band top, the study from r²SCAN+rVV10's energies, in HSE06's gap of 1.1 eV, has no level in the gap.", "At a charge of 0, one H atom nearby moves 1.7 Å, into the empty site, and then has 1 C at 1.10 Å, while one other H atom moves 1.4 Å towards the site, and 3 atoms have between them formed 1 C–H bond of 1.10 Å and 1 C–C bond of 1.50 Å. At a charge of +1, with one unpaired electron, one H atom nearby moves 1.7 Å, into the empty site, and then has 1 C at 1.09 Å, while one other H atom moves 1.4 Å towards the site, and 3 atoms have between them formed 1 C–H bond of 1.09 Å and 1 C–C bond of 1.50 Å.", "At a charge of +1, DD-RSH-CAM leaves a force of 1.5 eV/Å, net of any in the perfect cell, on an atom, so that state might gain up to some tenths of an eV by relaxing.", "The remaining notes are on the crystal's structure and ground state.", "In our tests on crystals of molecules, so narrow a gap in r²SCAN+rVV10 was typically 25 to 40% narrower than HSE06's, which may itself be too narrow."], "on_the_method": {"known_error": "This sort of defect wasn't checked systematically, but donors' levels deeper than 0.1 eV were 0.4 eV from measured ones on average, and anion vacancies' 0.2 eV."}}, "run_times": {"this_property": ["Our DFT code, r²SCAN DFPT permittivity and Born charges with their ground state (38 atoms, 120 k-points, further k-points of its own for the field's response): 59 s on 16 vCPUs (Intel Xeon).", "Our DFT code, RPA@r²SCAN dielectric matrix at one q-point with its ground state (38 atoms, 2 k-points, 1,637 empty bands, 150 eV screening cutoff): 50 s on 16 vCPUs (Intel Xeon).", "Our DFT code, DD-RSH-CAM single point (38 atoms, 48 k-points): 2.3 min on 32 vCPUs (AMD EPYC).", "Our DFT code, DD-RSH-CAM's screened stand-in single point with band energies (38 atoms, 48 k-points, bands at 2 k-points): 4.0 min on 32 vCPUs (AMD EPYC).", "Our DFT code, r²SCAN single point, 2 runs (38 atoms): 5 s (36 k-points) and 9 s (120 k-points) on 16 vCPUs (AMD EPYC).", "Our DFT code, r²SCAN single point with band energies, 3 runs (38 atoms): from 12 s (48 k-points, bands at 4 k-points) to 20 s (64 k-points, bands at 204 k-points) on 16 vCPUs, summing to 45 s.", "Our DFT code, HSE06 single point with band energies (38 atoms, 48 k-points, bands at 2 k-points): 3.0 min on 32 vCPUs (Intel Xeon).", "Our DFT code, r²SCAN DFPT Γ-point phonons, permittivity and Born charges with their ground state (38 atoms, 120 k-points, further k-points of its own for the field's response): 5.1 min on 16 vCPUs (Intel Xeon).", "pydefect, finite-size charge corrections, 8 runs: 2 to 3 s each on 4 vCPUs (AMD EPYC), summing to 19 s.", "Its runs, timed or not, include those on the perfect crystal, and the semilocal search for the defect's structures."]}}